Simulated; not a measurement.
{"material": "amorphous Ge₀.₇Zr₀.₃O₂ on monolayer WS₂", "family": "amorphous insulators on monolayer channels", "design": {"channel": "WS2", "host": "Ge", "guest": "Zr", "share": 0.3, "nitrogen": 0}, "what": "one periodic stack of amorphous Ge₀.₇Zr₀.₃O₂ and monolayer WS₂, with two interfaces", "formula": "W12Zr12Ge28H8O84S24", "method": "A stack is periodic, with one perfect trigonal prismatic sheet of 12 formula units between the two faces of a film of the insulator. The film was melted and quenched alone by the learned potential PET-MAD, with every mass set to 25 u, and four hydrogens on each face, which extra anions balance (two H₂O in an oxide). Restraints kept it within 21 Å, the anions apart, and each hydrogen on an anion near its face. That potential, with D3's dispersion, laid the sheet on the film and set the stack's height. Then r²SCAN+rVV10 relaxed its atoms for up to about eight steps at Γ, and r²SCAN at one other k-point lined up the sheet and the film's middle by the potentials at their atoms. The insulator's edges are medians over 6 cells of the glass alone, which PET-MAD quenched and r²SCAN relaxed. They are from PBE0 with 1/ε∞ of exact exchange, in one snapshot of PET-MAD's zero-point and 300 K vibrations. The sheet is cut from the 2H crystal, as r²SCAN+rVV10 relaxes that. Its edges are the free sheet's in HSE06, each moved as spin–orbit coupling moves r²SCAN's. The code is our DFT code, but for the crystal, the spin–orbit shifts and the glass's ε∞, which are VASP's.", "check_against_measurements": {"summary": "This method failed its check, against 20 barriers for holes by photoemission on MoS₂ and WS₂ of one or more layers. A change of insulator was 1.31 eV off (root mean square), where 0.5 was allowed and predicting no change gives 1.28. The values were 1.0 eV off, and the worst, one each of TiO₂ and ZnO, 2.5 eV. Three changes of channel on silica were 0.95 eV off, against 0.57. Six conduction edges by internal photoemission were from 0.4 eV too low to 1.4 eV too high. These figures are from before hydrogen was tethered to the anions in the melt. The channel's gap, which the barrier for electrons subtracts, is unchecked, as are the density, the permittivity and the bonds.", "properties": {}}, "caveats": ["The barriers rest on the dipoles of the film's faces, which the potential and the assumed amount of hydrogen set, and the standard errors leave that out. The potential feels no long-range field, and nothing keeps a film unpolarised. So a stack's barriers are for the film's middle, between faces whose own can differ by 2 eV. An insulator that is grown on a sheet may meet it quite differently, and its screening of the sheet's gap isn't included.", "A stack has a gap if r²SCAN gives it over 0.3 eV at its one k-point. The others are averaged in, and the mean is unsound if they are the majority.", "By our own rule, a cell is partly crystallised if its cations' strongest Bragg peak is over half a perfect crystal's. Glassy ones have 0.15 to 0.4 of it, and some lie between.", "The hybrid's gaps of these glasses can miss those of real films by about 2 eV either way. Silica's is 9.9 eV against a measured 8.9 (Afanas'ev and Stesmans, 2000).", "The quick quench leaves defects in some films, such as molecules of water, or silicon with under four anions."], "this_stack": {"electron_barrier_ev": 0.848, "hole_barrier_ev": 3.405, "r2scan_gap_at_one_k_point_ev": 2.477}, "mean_of_all_stacks": {"electron_barrier_ev": 0.662, "hole_barrier_ev": 3.59, "percent_with_a_gap": 100.0}, "partly_crystallised": false, "strongest_bragg_peak_of_the_cations": 0.302, "closest_pair_across_without_hydrogen": {"atoms": "S–O", "angstrom": 2.83}, "hydrogens_on_no_anion": 0, "quench_ps": 15.0, "structure_from_learned_potential": {"lattice_angstrom": [[10.97, 0.0, 0.0], [-5.485, 9.5, 0.0], [0.0, 0.0, 27.334]], "sites_fractional": [["W", 0.1552, 0.6542, 0.0492], ["S", 0.8217, 0.3207, 0.9919], ["S", 0.8218, 0.3209, 0.1057], ["W", 0.3216, 0.9872, 0.049], ["S", 0.9889, 0.6538, 0.9918], ["S", 0.9878, 0.6547, 0.1061], ["W", 0.1552, 0.1536, 0.0486], ["S", 0.8217, 0.8205, 0.9912], ["S", 0.8198, 0.8193, 0.1045], ["W", 0.3219, 0.4873, 0.0493], ["S", 0.9886, 0.1541, 0.9915], ["S", 0.9884, 0.1531, 0.1055], ["W", 0.4881, 0.8207, 0.0493], ["S", 0.1553, 0.4876, 0.9924], ["S", 0.1552, 0.4877, 0.1063], ["W", 0.4884, 0.3202, 0.0488], ["S", 0.1551, 0.9868, 0.9915], ["S", 0.1543, 0.9874, 0.1056], ["W", 0.6543, 0.6528, 0.0484], ["S", 0.3217, 0.3213, 0.9918], ["S", 0.3212, 0.3201, 0.106], ["W", 0.8212, 0.9871, 0.0484], ["S", 0.4889, 0.6546, 0.9927], ["S", 0.4886, 0.6542, 0.1064], ["W", 0.654, 0.1535, 0.049], ["S", 0.3218, 0.82, 0.9921], ["S", 0.3215, 0.821, 0.1064], ["W", 0.8214, 0.4875, 0.0488], ["S", 0.488, 0.1534, 0.9917], ["S", 0.4879, 0.1541, 0.1063], ["W", 0.9883, 0.8206, 0.0485], ["S", 0.6552, 0.4867, 0.9913], ["S", 0.6547, 0.4874, 0.1057], ["W", 0.9886, 0.3206, 0.049], ["S", 0.654, 0.9866, 0.9918], ["S", 0.6556, 0.9874, 0.1061], ["O", 0.4464, 0.7191, 0.6017], ["O", 0.0822, 0.9106, 0.7064], ["O", 0.1649, 0.6096, 0.7589], ["O", 0.196, 0.626, 0.4127], ["O", 0.2927, 0.7349, 0.3328], ["O", 0.7691, 0.4337, 0.2107], ["O", 0.129, 0.4494, 0.8321], ["Ge", 0.1256, 0.9164, 0.5855], ["Ge", 0.0259, 0.4363, 0.7825], ["O", 0.8295, 0.8572, 0.7525], ["O", 0.98, 0.9095, 0.6094], ["O", 0.1044, 0.7572, 0.4639], ["O", 0.2591, 0.2407, 0.5751], ["O", 0.5101, 0.7315, 0.4113], ["Zr", 0.4894, 0.8808, 0.5594], ["O", 0.7985, 0.6217, 0.4243], ["Ge", 0.5017, 0.9301, 0.7716], ["Ge", 0.1124, 0.5128, 0.6219], ["O", 0.8632, 0.2642, 0.3954], ["O", 0.6744, 0.0217, 0.7538], ["O", 0.6786, 0.3089, 0.6773], ["Ge", 0.8222, 0.4746, 0.6732], ["O", 0.6599, 0.6636, 0.3403], ["O", 0.2565, 0.9701, 0.3239], ["Zr", 0.1355, 0.1055, 0.3404], ["O", 0.8177, 0.6471, 0.5269], ["O", 0.3263, 0.9615, 0.4287], ["O", 0.9555, 0.4455, 0.655], ["O", 0.8181, 0.4303, 0.5721], ["Ge", 0.8963, 0.2221, 0.4531], ["Zr", 0.3904, 0.2116, 0.5323], ["Ge", 0.7596, 0.4836, 0.7841], ["O", 0.6735, 0.7436, 0.659], ["Ge", 0.9599, 0.9852, 0.4315], ["Ge", 0.0151, 0.8744, 0.2394], ["Ge", 0.7833, 0.3783, 0.511], ["O", 0.4534, 0.786, 0.8089], ["O", 0.9482, 0.937, 0.1944], ["O", 0.3855, 0.5825, 0.3186], ["Ge", 0.2306, 0.3466, 0.4473], ["O", 0.4007, 0.6258, 0.7035], ["Zr", 0.1453, 0.5801, 0.4893], ["Ge", 0.4964, 0.6774, 0.4727], ["O", 0.5783, 0.8298, 0.507], ["O", 0.8317, 0.6176, 0.6376], ["O", 0.3518, 0.6242, 0.9025], ["Zr", 0.8758, 0.8496, 0.6767], ["Zr", 0.5281, 0.1556, 0.6397], ["O", 0.3186, 0.5429, 0.4814], ["O", 0.2057, 0.6779, 0.6519], ["O", 0.6223, 0.3584, 0.4878], ["O", 0.1776, 0.7559, 0.8636], ["O", 0.942, 0.8738, 0.4787], ["O", 0.5261, 0.4046, 0.3977], ["O", 0.9622, 0.3017, 0.7415], ["O", 0.7847, 0.2246, 0.4984], ["Ge", 0.3322, 0.9801, 0.2659], ["Zr", 0.4677, 0.4468, 0.3348], ["O", 0.0276, 0.8841, 0.8277], ["O", 0.9266, 0.5123, 0.4788], ["O", 0.1155, 0.1571, 0.4156], ["O", 0.3835, 0.8698, 0.7211], ["O", 0.3366, 0.2957, 0.4765], ["O", 0.4763, 0.1428, 0.2516], ["O", 0.5886, 0.8785, 0.3217], ["Ge", 0.2858, 0.9182, 0.4896], ["O", 0.0491, 0.9127, 0.3875], ["Ge", 0.4324, 0.7579, 0.2878], ["O", 0.5813, 0.3491, 0.7805], ["Ge", 0.2769, 0.3306, 0.6292], ["O", 0.0716, 0.7361, 0.5741], ["Ge", 0.9233, 0.7052, 0.4733], ["O", 0.2829, 0.4288, 0.3895], ["Ge", 0.2401, 0.5572, 0.3601], ["O", 0.8328, 0.5636, 0.7276], ["O", 0.7646, 0.6184, 0.819], ["O", 0.0829, 0.4546, 0.3277], ["O", 0.0002, 0.1701, 0.3256], ["Ge", 0.1271, 0.0725, 0.8238], ["O", 0.1068, 0.5138, 0.5588], ["O", 0.5223, 0.2697, 0.5876], ["Zr", 0.1929, 0.8113, 0.3801], ["O", 0.4871, 0.6969, 0.2362], ["O", 0.3014, 0.7763, 0.5162], ["O", 0.7624, 0.8549, 0.8535], ["Ge", 0.2271, 0.0547, 0.6852], ["O", 0.2766, 0.008, 0.6263], ["Ge", 0.2832, 0.6891, 0.7088], ["O", 0.8022, 0.2662, 0.2987], ["Zr", 0.6643, 0.3042, 0.266], ["O", 0.4705, 0.0543, 0.8023], ["O", 0.6164, 0.4275, 0.299], ["O", 0.8195, 0.8931, 0.3835], ["O", 0.2765, 0.1487, 0.7856], ["Ge", 0.4961, 0.6438, 0.6489], ["Ge", 0.6393, 0.8009, 0.3662], ["Ge", 0.4438, 0.1777, 0.7721], ["O", 0.3908, 0.865, 0.2501], ["O", 0.8952, 0.6975, 0.2583], ["O", 0.9918, 0.9295, 0.2971], ["Ge", 0.9388, 0.2863, 0.3362], ["O", 0.1974, 0.9951, 0.5272], ["O", 0.0097, 0.1166, 0.8001], ["O", 0.4417, 0.0431, 0.5232], ["O", 0.194, 0.1391, 0.882], ["Zr", 0.8818, 0.7496, 0.3437], ["O", 0.8769, 0.4366, 0.8082], ["O", 0.4518, 0.4703, 0.6336], ["O", 0.076, 0.3514, 0.4683], ["O", 0.1668, 0.3976, 0.6407], ["Ge", 0.8884, 0.615, 0.5783], ["Ge", 0.8464, 0.8023, 0.8108], ["Ge", 0.6277, 0.4888, 0.4469], ["O", 0.1886, 0.9344, 0.2241], ["O", 0.9013, 0.038, 0.6802], ["O", 0.3103, 0.2578, 0.3158], ["O", 0.5814, 0.0295, 0.61], ["Zr", 0.2695, 0.6552, 0.8431], ["O", 0.5803, 0.5833, 0.4848], ["O", 0.9999, 0.6718, 0.3538], ["O", 0.2266, 0.2113, 0.6783], ["Zr", 0.8776, 0.0909, 0.7454], ["O", 0.8649, 0.0548, 0.4614], ["O", 0.407, 0.1267, 0.7079], ["H", 0.8054, 0.4143, 0.1813], ["H", 0.488, 0.7515, 0.2085], ["H", 0.8504, 0.9058, 0.2007], ["H", 0.8615, 0.6127, 0.2378], ["H", 0.1203, 0.7954, 0.8527], ["H", 0.3695, 0.5485, 0.9085], ["H", 0.1178, 0.118, 0.9043], ["H", 0.6645, 0.8175, 0.8449]]}, "structure_after_r2scan": {"lattice_angstrom": [[10.97, 0.0, 0.0], [-5.485, 9.5, 0.0], [0.0, 0.0, 27.334]], "sites_fractional": [["W", 0.141, 0.6073, 0.0445], ["S", 0.8068, 0.2737, 0.9871], ["S", 0.8075, 0.2739, 0.1019], ["W", 0.3074, 0.9406, 0.0446], ["S", 0.974, 0.607, 0.9871], ["S", 0.9743, 0.6079, 0.1019], ["W", 0.1404, 0.1071, 0.0444], ["S", 0.8068, 0.7733, 0.9869], ["S", 0.8062, 0.7727, 0.1014], ["W", 0.3073, 0.4407, 0.0449], ["S", 0.9739, 0.1072, 0.9868], ["S", 0.9739, 0.1079, 0.1015], ["W", 0.4741, 0.7736, 0.0448], ["S", 0.1409, 0.4407, 0.9872], ["S", 0.1402, 0.4404, 0.102], ["W", 0.4739, 0.2734, 0.0446], ["S", 0.1408, 0.9405, 0.9868], ["S", 0.1407, 0.9407, 0.1016], ["W", 0.6407, 0.6064, 0.0447], ["S", 0.3078, 0.2747, 0.9874], ["S", 0.3069, 0.2733, 0.1021], ["W", 0.8072, 0.9404, 0.0443], ["S", 0.4756, 0.6071, 0.9882], ["S", 0.4743, 0.607, 0.1025], ["W", 0.6403, 0.1071, 0.0446], ["S", 0.3079, 0.7742, 0.9874], ["S", 0.3073, 0.7739, 0.1022], ["W", 0.8071, 0.4404, 0.0445], ["S", 0.474, 0.107, 0.9871], ["S", 0.4737, 0.1069, 0.1022], ["W", 0.9739, 0.7741, 0.0443], ["S", 0.6405, 0.44, 0.9871], ["S", 0.6402, 0.4397, 0.102], ["W", 0.974, 0.2741, 0.0443], ["S", 0.64, 0.9402, 0.9871], ["S", 0.6411, 0.9406, 0.102], ["O", 0.4461, 0.729, 0.604], ["O", 0.0811, 0.9189, 0.7057], ["O", 0.1594, 0.6184, 0.7607], ["O", 0.2057, 0.6445, 0.4146], ["O", 0.299, 0.7502, 0.3341], ["O", 0.7903, 0.4622, 0.2142], ["O", 0.1187, 0.4565, 0.8337], ["Ge", 0.1312, 0.933, 0.589], ["Ge", 0.0169, 0.4463, 0.7842], ["O", 0.8297, 0.8703, 0.7523], ["O", 0.9821, 0.9262, 0.6095], ["O", 0.1103, 0.7707, 0.4669], ["O", 0.2626, 0.2531, 0.5775], ["O", 0.5194, 0.7475, 0.414], ["Zr", 0.4926, 0.8916, 0.5618], ["O", 0.8044, 0.636, 0.4258], ["Ge", 0.497, 0.9401, 0.7741], ["Ge", 0.1157, 0.5263, 0.6233], ["O", 0.8693, 0.2812, 0.3972], ["O", 0.6681, 0.0265, 0.7542], ["O", 0.6817, 0.3221, 0.6784], ["Ge", 0.8237, 0.4889, 0.6745], ["O", 0.6678, 0.6791, 0.3418], ["O", 0.267, 0.9871, 0.3255], ["Zr", 0.1434, 0.1233, 0.3408], ["O", 0.8261, 0.6644, 0.5284], ["O", 0.3305, 0.9771, 0.4315], ["O", 0.9588, 0.4627, 0.6563], ["O", 0.8238, 0.4458, 0.5732], ["Ge", 0.9018, 0.2367, 0.4546], ["Zr", 0.394, 0.2252, 0.5342], ["Ge", 0.7526, 0.4956, 0.7851], ["O", 0.6734, 0.7552, 0.6606], ["Ge", 0.9671, 0.0007, 0.4316], ["Ge", 0.023, 0.8877, 0.24], ["Ge", 0.7897, 0.3927, 0.5122], ["O", 0.4463, 0.7956, 0.8111], ["O", 0.9514, 0.9348, 0.1922], ["O", 0.3943, 0.5996, 0.3212], ["Ge", 0.2349, 0.3581, 0.4482], ["O", 0.4013, 0.6409, 0.7065], ["Zr", 0.1516, 0.594, 0.4905], ["Ge", 0.5026, 0.69, 0.4752], ["O", 0.5842, 0.8409, 0.5104], ["O", 0.8331, 0.6314, 0.6387], ["O", 0.3494, 0.6147, 0.8989], ["Zr", 0.8777, 0.8663, 0.6765], ["Zr", 0.5319, 0.1707, 0.6396], ["O", 0.3246, 0.5578, 0.4835], ["O", 0.2092, 0.6906, 0.6537], ["O", 0.6295, 0.3725, 0.4884], ["O", 0.1752, 0.7674, 0.8665], ["O", 0.9505, 0.89, 0.4789], ["O", 0.5319, 0.4186, 0.3983], ["O", 0.9492, 0.3106, 0.7435], ["O", 0.7912, 0.2385, 0.5004], ["Ge", 0.3416, 0.9974, 0.267], ["Zr", 0.4773, 0.463, 0.335], ["O", 0.0203, 0.8903, 0.8279], ["O", 0.9326, 0.5251, 0.4795], ["O", 0.124, 0.1734, 0.4166], ["O", 0.3752, 0.8811, 0.7247], ["O", 0.3417, 0.3099, 0.4784], ["O", 0.4854, 0.1607, 0.253], ["O", 0.5945, 0.8942, 0.3245], ["Ge", 0.289, 0.9315, 0.4922], ["O", 0.0576, 0.9317, 0.3875], ["Ge", 0.4405, 0.7745, 0.2897], ["O", 0.5725, 0.3632, 0.7818], ["Ge", 0.2778, 0.3417, 0.6317], ["O", 0.0781, 0.7526, 0.5779], ["Ge", 0.9293, 0.7206, 0.4745], ["O", 0.2899, 0.4448, 0.3914], ["Ge", 0.2482, 0.5737, 0.3621], ["O", 0.8303, 0.5749, 0.7291], ["O", 0.7529, 0.6302, 0.8187], ["O", 0.0904, 0.4707, 0.3301], ["O", 0.0063, 0.1864, 0.3278], ["Ge", 0.1268, 0.0762, 0.8198], ["O", 0.111, 0.5293, 0.5602], ["O", 0.5301, 0.2879, 0.5877], ["Zr", 0.2028, 0.8299, 0.3813], ["O", 0.4977, 0.7119, 0.2394], ["O", 0.3074, 0.7904, 0.518], ["O", 0.7606, 0.8747, 0.8523], ["Ge", 0.232, 0.0691, 0.6912], ["O", 0.2807, 0.0248, 0.6297], ["Ge", 0.2805, 0.7006, 0.7116], ["O", 0.8087, 0.2821, 0.3006], ["Zr", 0.6746, 0.3217, 0.266], ["O", 0.4767, 0.0722, 0.8045], ["O", 0.6266, 0.4441, 0.3], ["O", 0.8273, 0.9077, 0.384], ["O", 0.2635, 0.1342, 0.7748], ["Ge", 0.4956, 0.6555, 0.6519], ["Ge", 0.646, 0.8152, 0.3681], ["Ge", 0.4455, 0.1887, 0.7721], ["O", 0.4002, 0.8819, 0.2518], ["O", 0.9076, 0.7125, 0.2618], ["O", 0.0009, 0.9484, 0.2971], ["Ge", 0.9455, 0.3032, 0.3381], ["O", 0.2018, 0.0083, 0.5302], ["O", 0.0154, 0.1308, 0.7984], ["O", 0.4454, 0.0574, 0.526], ["O", 0.2198, 0.1511, 0.8735], ["Zr", 0.8906, 0.7668, 0.3437], ["O", 0.8706, 0.4511, 0.8103], ["O", 0.4516, 0.4818, 0.6373], ["O", 0.0818, 0.3656, 0.4696], ["O", 0.1651, 0.4067, 0.6418], ["Ge", 0.8949, 0.6308, 0.58], ["Ge", 0.8399, 0.8137, 0.811], ["Ge", 0.6339, 0.5023, 0.4476], ["O", 0.1982, 0.953, 0.2259], ["O", 0.9, 0.0526, 0.6809], ["O", 0.3176, 0.2757, 0.3158], ["O", 0.5845, 0.0424, 0.6116], ["Zr", 0.2627, 0.661, 0.8449], ["O", 0.5859, 0.5948, 0.4865], ["O", 0.0089, 0.6903, 0.3569], ["O", 0.2297, 0.2244, 0.6812], ["Zr", 0.8732, 0.1005, 0.7466], ["O", 0.8711, 0.0693, 0.4615], ["O", 0.4174, 0.1408, 0.7079], ["H", 0.8297, 0.4538, 0.1836], ["H", 0.4954, 0.7602, 0.2103], ["H", 0.8495, 0.884, 0.1933], ["H", 0.872, 0.6247, 0.242], ["H", 0.1101, 0.7962, 0.854], ["H", 0.3405, 0.5235, 0.9035], ["H", 0.172, 0.0922, 0.9014], ["H", 0.659, 0.8237, 0.8493]]}, "definitions": "The barrier for holes is the channel's valence edge less the insulator's, and that for electrons is the insulator's conduction edge less the channel's. By our own rule, the glass's valence edge passes over one filled level for every 20 anions, which in oxides usually puts it 0.2 to 0.7 eV under the highest, and with nitrogen can put it further. Its conduction edge passes over up to as many empty levels that are spread over fewer than ten atoms.", "run_times": ["r²SCAN and HSE06 on the channel in our DFT code, 2 runs (3 to 12 atoms): 22 to 28 s each on 16 vCPUs (AMD EPYC, Intel Xeon).", "melt, quench and vibrations of the glass with PET-MAD, 6 runs (111 atoms): 2,036 to 2,471 s each on 4 vCPUs (AMD EPYC).", "r²SCAN relaxation of the glass in our DFT code, 6 runs (111 atoms): 193 to 718 s each on 16 vCPUs (AMD EPYC, Intel Xeon).", "levels of the glass in our DFT code, once with HSE06 and twice with dielectric-dependent PBE0, 6 runs (111 atoms): 294 to 1,999 s each on 16 vCPUs (AMD EPYC, Intel Xeon).", "melt and quench of the film with PET-MAD, 16 runs (132 atoms): 1,070 to 3,386 s each on 4 vCPUs (AMD EPYC, Intel Xeon).", "relaxation of the sheet on the film with PET-MAD and D3, 16 runs (168 atoms): 428 to 633 s each on 4 vCPUs (AMD EPYC).", "r²SCAN+rVV10 relaxation of the stack in our DFT code, 16 runs (168 atoms): 68 to 297 s each on 16 vCPUs (AMD EPYC, Intel Xeon)."]}